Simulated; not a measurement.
{"formula": "Rb3KCdCl6", "space_group": "R-3c", "property": "band gap", "method": {"name": "HSE06, without phonons or spin–orbit coupling, but for the values that name the coupling", "program": "dft"}, "notes": ["Coordinates of k are in the reciprocal axes of the conventional cell."], "structure": {"cell": {"a": 12.37, "c": 14.998}, "sites": [["Rb", "18e", 0.3755, 0, 0.25], ["K", "6a", 0, 0, 0.25], ["Cd", "6b", 0, 0, 0], ["Cl", "36f", 0.0269, 0.1855, 0.3964]], "relaxed_in": "r²SCAN+rVV10", "starting_structure": "a calculated one from the Materials Project"}, "values": {"band_gap_eV": 5.54, "gap_type": "indirect", "valence_top_at": "zone-boundary point k = (0.5, 0.5, 0)", "conduction_bottom_at": "Γ", "least_direct_gap_eV": 5.65, "least_direct_gap_at": "Γ", "band_gap_with_spin_orbit_eV": 5.54}, "ground_state": {"method": "r²SCAN+rVV10", "program": "dft", "energy_above_hull_meV_per_atom": 0, "band_gap_eV": 4.75, "magnetic_order": "none"}, "notes_on_the_results": {"notes": ["Spin–orbit coupling doesn't change the gap in r²SCAN on this structure, and so is taken not to change HSE06's."], "on_the_method": {"known_error": "In our tests on ten ionic halides to which it gave 4 to 6 eV, HSE06 was 1.1 to 2.6 eV narrower than the measured band gap."}}, "run_times": {"this_property": ["HSE06 single point with band energies (22 atoms, 3×3×3 k-mesh, bands at 3 k-points): 37 s on 32 vCPUs (Intel Xeon).", "r²SCAN single point, 2 runs (22 atoms): 19 s (3×3×3 k-mesh) and 34 s (54 k-points) on 4 vCPUs (Intel Xeon).", "r²SCAN single point with band energies (22 atoms, 3×3×3 k-mesh, bands at 28 k-points): 18 s on 16 vCPUs (Intel Xeon).", "r²SCAN single point with band energies (22 atoms, 3×3×3 k-mesh, bands at 9 k-points): 29 s on 4 vCPUs (Intel Xeon).", "r²SCAN+SOC single point with band energies (22 atoms, 3×3×3 k-mesh, with a search for the band edges over many further k-points): 25 s on 16 vCPUs (Intel Xeon).", "Together these used 37 vCPU-minutes.", "Of these, the runs added for a study of the band edges with spin–orbit coupling (methods run: r²SCAN, r²SCAN+SOC) used 17 vCPU-minutes.", "A calculation may also rest on runs that weren't added for it."]}}